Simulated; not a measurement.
{"formula": "AlPO4·2H2O", "space_group": "P2_1/c", "property": "effective masses", "method": {"name": "r²SCAN without spin–orbit coupling or phonons, as the bare bands' conductivity masses, averaged over each edge's carriers at 300 K", "program": "The DFT code and BoltzTraP2 26.3.1", "known_error": "We have no test on bands as narrow as its holes', whose masses depend strongly on the functional, and whose real carriers often hop as small polarons, while in our tests the electrons' masses of 12 semiconductors were 8% off HSE06's."}, "notes": ["A carrier's mass is the harmonic mean over directions.", "The distance to the next band is the least at one k-point, among the states within 0.1 eV of the edge.", "The remaining notes are on the crystal's structure and ground state.", "The gap in r²SCAN is typically 20 to 30% too narrow, by our tests."], "values": {"electron_mass_mₑ": 0.51, "electron_masses_by_direction_mₑ": {"at 9° from c": 0.5, "along b": 0.51, "at 9° from the normal to the bc plane": 0.52}, "electron_density_of_states_mass_mₑ": 0.51, "effective_density_of_conduction_states_at_300_K_per_cm3": 9e+18, "conduction_bottom_at": "Γ", "distance_to_the_next_conduction_band_eV": 1.54, "hole_mass_mₑ": 3.1, "hole_masses_by_direction_mₑ": {"at 13° from the normal to the bc plane": 1.9, "at 13° from c": 2.6, "along b": 15}, "hole_density_of_states_mass_mₑ": 4.4, "effective_density_of_valence_states_at_300_K_per_cm3": 2.3e+20, "valence_top_at": "Γ", "distance_to_the_next_valence_band_eV": 0.0}, "structure": {"cell": {"a": 5.167, "b": 9.56, "c": 9.816, "beta": 121}, "sites": [["Al", "4e", 0.102, 0.1769, 0.1971], ["H", "4e", 0.1158, 0.04, 0.7721], ["H", "4e", 0.2944, 0.1657, 0.5004], ["H", "4e", 0.394, 0.5638, 0.322], ["H", "4e", 0.4364, 0.6698, 0.0292], ["P", "4e", 0.2733, 0.6446, 0.682], ["O", "4e", 0.09, 0.6754, 0.7625], ["O", "4e", 0.1296, 0.7163, 0.5193], ["O", "4e", 0.189, 0.557, 0.3044], ["O", "4e", 0.2837, 0.0155, 0.1674], ["O", "4e", 0.3522, 0.1422, 0.4228], ["O", "4e", 0.4053, 0.2027, 0.7124]], "relaxed_in": "r²SCAN", "starting_structure": "a measured one from the Crystallography Open Database"}, "ground_state": {"method": "r²SCAN", "program": "dft", "energy_above_hull_meV_per_atom": 0, "magnetic_order": "none"}, "run_times": {"this_property": ["r²SCAN single point with band energies, 6 runs (48 atoms, 24 k-points): from 9 s (bands at 1 k-point) to 41 s (bands at 320 k-points) on 16 vCPUs (AMD EPYC), summing to 2.7 min.", "BoltzTraP2, band interpolation and Boltzmann transport (48 atoms, 8 bands, 375 irreducible k-points): 7 s on 4 vCPUs (AMD EPYC).", "Together these used 44 vCPU-minutes."]}}